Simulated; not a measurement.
{"material": "amorphous SiO₂/largely crystalline HfO₂ with an oxide layer of 50% Nb and 50% Tb", "family": "dipole layers between amorphous silica and largely crystalline hafnia", "design": {"dopant": "Nb", "codopant": "Tb", "share": 50}, "added_cations_1e14_per_cm2": {"Nb": 3.63, "Tb": 3.63}, "method": "Learned potentials made this structure. NEP89 quenched the two films, and PET-MAD relaxed them, and then, with every mass set to 25 u, melted the middle of the stack at 5000 K, held it at 3200 K for 4.5 ps, cooled it to 1400 K in 9 ps and then to 100 K, and relaxed it. r²SCAN in our DFT code at 500 eV (PAW, Γ point, dipole correction) then relaxed it for up to 12 steps, towards 0.12 eV/Å. Atoms tagged 0 stayed where the potentials put them, and those tagged 2 moved as one body. The undoped stacks' and crystalline oxides' values were calculated beforehand in our DFT code, with the same PAW files. A threshold shift is the vacuum step of a blank, which is the same stack with a layer of HfO₂, less this stack's. The learned potential is poor for open 4f shells, so it melted Y in place of Tb, and only the DFT relaxation tells the two apart. There Tb is trivalent, with its 4f electrons held in the core, so their levels are left out of the gap.", "check_against_measurements": "This method missed its check: for six elements, differences between mean shifts were 0.32 V off, where 0.25 was allowed and predicting no change gives 0.44. That supports a large change's direction, and not its size. The other quantities are unchecked. No measured shift was compared for Nb. No measured shift was compared for Tb.", "limits": "There is no silicon channel, gate metal or fixed charge, and the layer was put at the interface by hand. The potentials have no explicit long-range electrostatics. PET-MAD's energies favour large dipoles more than r²SCAN's do, so it probably exaggerates differences between layers. The slab's free faces can set its gap. The melt's height is fixed by an assumed volume for each oxide, which the added thickness mostly repeats.", "note": "This is one small glass. Its step scatters from glass to glass by 0.6 to 1.2 V, depending on the layer, so only the mean of many is a prediction. A state's shares are as our DFT code divides it among the atoms, and another division would give other shares.", "caution": "Some of these results are doubtful; see the notes after them.", "zero_of_the_shifts": "The blank only adds HfO₂ to HfO₂, which should shift nothing, yet its vacuum step lies 0.26 ± 0.05 V from that of the stack with no layer, for an unknown cause. So the zero of these shifts is unsure by about that much, and those from the blank were mostly more negative than the measured ones. This layer's mean shift is negative from the blank and positive from the stack with no layer, so the calculation doesn't show which way it moves a threshold.", "threshold_shift_of_all_cells_V": {"mean": -0.138, "standard_error": 0.072, "cells": 128, "mean_from_the_stack_with_no_layer": 0.127}, "r2SCAN": {"vacuum_step_hafnia_less_silica_eV": -1.756, "slab_gap_eV": 3.765, "highest_filled_state_shares": {"O": 0.96, "Si": 0.03, "Hf": 0.0, "Tb": 0.0, "Nb": 0.0}, "lowest_empty_state_shares": {"O": 0.31, "Si": 0.01, "Hf": 0.01, "Tb": 0.0, "Nb": 0.66}, "threshold_shift_V": 1.022, "largest_force_left_eV_per_angstrom": 0.053, "dopants": {"Nb": {"effective_coordination_number": 4.5, "oxygen_bond_angstrom": 1.909, "share_of_its_oxygens_on_Si": 0.35, "share_of_its_oxygens_on_Hf": 0.35}, "Tb": {"effective_coordination_number": 4.79, "oxygen_bond_angstrom": 2.249, "share_of_its_oxygens_on_Si": 0.47, "share_of_its_oxygens_on_Hf": 0.27}}, "Si_O_Si_bridges": 42, "oxygens_on_one_Si": 12, "O_O_bonds": 0}, "structure_from_the_learned_potentials": {"cell_angstrom": [10.5, 10.5, 30.0], "elements": "O O Si O O O O O O O Si O O O Si Si O O Si Si O O Si Si O O Si O Si Si O Si Si Si Si Si O Si Si O Si O Si O O O O O Si O O O O O O Si O O O O O O O Si O O Si O O O O O O Hf Hf Hf O O O Hf O O O O O Hf O O O Hf Hf Hf O O O Hf O O O O O Hf O O O O O O O Hf O O O O Hf O Hf O O Hf Hf O O O Hf O O O O O Hf O Hf Hf Hf Hf O Hf O O O Hf O Hf O O O O Tb Nb Tb O O Tb O O Nb Nb O O O Nb O O O O O Tb", "tags": "101000101101001011110110100000111000111111111010111100001000001000010111221122212111221111121222212112122121221211111212211122222221111211122221111111111111111111111111", "positions_angstrom": [[8.618, 8.763, 10.26], [10.096, 2.97, 6.27], [2.368, 0.557, 11.339], [10.276, 7.886, 8.393], [8.275, 9.634, 7.75], [0.673, 5.413, 7.512], [6.355, 3.48, 10.801], [6.567, 9.819, 5.605], [8.401, 5.178, 10.407], [1.565, 0.509, 12.71], [7.968, 6.648, 6.619], [5.243, 7.84, 15.518], [10.433, 0.871, 7.815], [6.603, 4.826, 8.611], [5.848, 6.794, 12.194], [10.237, 1.318, 6.26], [7.338, 6.419, 14.983], [0.796, 4.807, 15.624], [7.343, 3.068, 12.031], [1.702, 5.167, 10.847], [8.426, 7.992, 5.763], [2.905, 2.073, 11.119], [6.89, 7.894, 15.588], [3.906, 7.888, 8.169], [6.909, 1.854, 12.959], [9.047, 0.356, 5.636], [1.273, 0.52, 8.646], [5.052, 3.951, 6.79], [8.095, 9.594, 6.137], [8.754, 8.41, 8.702], [2.803, 4.372, 9.916], [4.706, 9.143, 10.926], [2.979, 2.795, 9.66], [2.573, 0.771, 6.106], [4.541, 2.48, 7.24], [5.128, 10.182, 6.27], [3.724, 10.229, 11.548], [1.7, 1.297, 14.12], [7.612, 9.061, 11.506], [5.878, 6.095, 10.747], [6.802, 4.917, 10.17], [4.796, 1.948, 18.898], [7.314, 4.857, 14.482], [2.264, 5.495, 12.316], [0.392, 4.204, 10.975], [2.347, 10.496, 7.541], [7.252, 4.469, 12.898], [4.578, 6.407, 8.02], [9.457, 3.933, 10.295], [3.136, 2.035, 14.464], [5.208, 6.022, 13.417], [8.781, 2.792, 11.258], [7.896, 7.128, 8.188], [5.435, 1.147, 6.952], [3.135, 2.264, 6.444], [9.962, 4.317, 7.232], [7.215, 7.677, 12.297], [4.354, 2.448, 8.847], [2.32, 7.533, 7.93], [6.473, 6.124, 6.262], [8.878, 5.3, 6.509], [1.109, 0.936, 5.425], [4.054, 8.544, 9.611], [0.96, 6.769, 8.406], [9.624, 3.639, 8.679], [4.681, 8.892, 7.155], [5.628, 5.337, 7.413], [1.739, 2.105, 8.892], [3.78, 10.468, 5.346], [3.256, 5.736, 15.239], [0.717, 2.594, 14.084], [1.45, 10.393, 10.128], [5.81, 5.613, 22.643], [7.065, 2.111, 24.225], [8.742, 3.832, 19.224], [6.126, 2.042, 20.429], [8.533, 5.615, 22.83], [5.811, 2.112, 22.642], [5.773, 0.362, 24.599], [3.67, 3.803, 19.072], [5.771, 7.368, 24.599], [9.8, 0.392, 20.94], [9.672, 0.192, 17.237], [7.607, 9.16, 14.924], [0.518, 3.864, 24.591], [9.649, 7.364, 23.118], [4.302, 9.056, 19.149], [3.092, 0.666, 17.292], [4.761, 3.844, 20.833], [3.391, 7.173, 19.281], [8.613, 7.186, 18.501], [7.067, 9.11, 24.225], [3.949, 3.832, 17.117], [3.285, 2.114, 22.839], [5.813, 9.109, 22.641], [9.647, 3.864, 23.117], [0.519, 0.363, 24.592], [10.132, 7.222, 17.006], [8.535, 9.113, 22.831], [10.022, 2.098, 19.107], [7.254, 7.751, 17.174], [4.397, 7.366, 23.129], [1.496, 7.695, 14.806], [8.214, 7.362, 24.648], [2.959, 3.864, 24.651], [4.823, 5.711, 18.835], [5.771, 3.866, 24.6], [2.37, 5.232, 19.701], [8.212, 3.864, 24.643], [1.81, 9.112, 24.224], [10.202, 3.872, 20.95], [0.517, 7.363, 24.592], [7.297, 3.839, 20.754], [8.876, 4.405, 14.668], [6.199, 5.61, 20.41], [4.666, 7.236, 21.009], [0.755, 1.945, 20.632], [0.561, 5.608, 22.635], [7.499, 2.138, 18.887], [1.811, 5.611, 24.223], [7.066, 5.614, 24.224], [9.912, 7.363, 21.055], [4.672, 0.409, 20.997], [7.078, 0.077, 20.197], [9.648, 0.364, 23.119], [3.283, 9.116, 22.839], [2.958, 0.364, 24.654], [3.283, 5.615, 22.837], [0.558, 2.112, 22.637], [8.214, 0.362, 24.646], [4.399, 0.364, 23.13], [9.319, 8.991, 19.193], [8.767, 0.507, 19.022], [0.475, 9.148, 20.458], [5.827, 9.043, 20.554], [4.399, 3.866, 23.127], [1.898, 0.241, 20.904], [3.273, 0.411, 19.333], [7.09, 7.514, 20.125], [0.56, 9.109, 22.637], [8.531, 2.113, 22.83], [1.812, 2.113, 24.223], [2.957, 7.364, 24.652], [0.632, 5.792, 20.564], [9.054, 3.629, 17.197], [1.343, 0.092, 15.166], [1.379, 9.967, 18.676], [2.582, 7.054, 17.477], [5.076, 5.632, 16.457], [1.01, 0.496, 16.984], [3.612, 7.47, 14.051], [6.23, 4.098, 15.426], [7.447, 5.401, 18.766], [4.556, 1.924, 16.232], [2.318, 2.378, 19.503], [1.806, 7.613, 20.379], [1.186, 6.618, 16.217], [7.584, 0.519, 14.248], [8.178, 10.116, 12.55], [9.934, 5.591, 19.021], [0.906, 2.294, 16.768], [9.892, 3.219, 15.657], [1.212, 6.436, 9.976], [4.653, 7.978, 12.067], [8.886, 1.607, 15.027], [6.23, 9.607, 10.775], [6.091, 0.779, 15.273], [2.324, 4.2, 14.059]]}, "structure_after_r2SCAN": {"cell_angstrom": [10.5, 10.5, 30.0], "elements": "O O Si O O O O O O O Si O O O Si Si O O Si Si O O Si Si O O Si O Si Si O Si Si Si Si Si O Si Si O Si O Si O O O O O Si O O O O O O Si O O O O O O O Si O O Si O O O O O O Hf Hf Hf O O O Hf O O O O O Hf O O O Hf Hf Hf O O O Hf O O O O O Hf O O O O O O O Hf O O O O Hf O Hf O O Hf Hf O O O Hf O O O O O Hf O Hf Hf Hf Hf O Hf O O O Hf O Hf O O O O Tb Nb Tb O O Tb O O Nb Nb O O O Nb O O O O O Tb", "tags": "101000101101001011110110100000111000111111111010111100001000001000010111221122212111221111121222212112122121221211111212211122222221111211122221111111111111111111111111", "positions_angstrom": [[8.593, 8.693, 10.269], [10.096, 2.97, 6.27], [2.364, 0.411, 11.35], [10.276, 7.886, 8.393], [8.275, 9.634, 7.75], [0.673, 5.413, 7.512], [6.448, 3.209, 10.776], [6.567, 9.819, 5.605], [8.351, 5.038, 10.462], [1.511, 0.295, 12.691], [7.968, 6.648, 6.619], [5.283, 7.413, 15.732], [10.433, 0.871, 7.815], [6.603, 4.826, 8.611], [5.813, 6.542, 12.207], [10.237, 1.318, 6.26], [7.371, 6.045, 15.043], [0.778, 4.416, 15.645], [7.442, 2.807, 12.029], [1.703, 5.14, 10.876], [8.426, 7.992, 5.763], [2.926, 1.93, 11.146], [6.942, 7.474, 15.756], [3.906, 7.888, 8.169], [7.141, 1.559, 12.971], [9.047, 0.356, 5.636], [1.273, 0.52, 8.646], [5.052, 3.951, 6.79], [8.095, 9.594, 6.137], [8.754, 8.41, 8.702], [2.825, 4.296, 10.023], [4.692, 8.97, 11.025], [2.995, 2.728, 9.711], [2.573, 0.771, 6.106], [4.541, 2.48, 7.24], [5.128, 10.182, 6.27], [3.695, 10.055, 11.618], [1.659, 0.96, 14.159], [7.612, 8.817, 11.556], [5.753, 5.766, 10.812], [6.773, 4.696, 10.179], [4.959, 1.41, 19.088], [7.248, 4.494, 14.533], [2.226, 5.437, 12.374], [0.387, 4.183, 11.0], [2.347, 10.496, 7.541], [7.278, 4.18, 12.934], [4.578, 6.407, 8.02], [9.468, 3.857, 10.304], [3.084, 1.743, 14.44], [5.241, 5.784, 13.469], [8.884, 2.642, 11.231], [7.896, 7.128, 8.188], [5.435, 1.147, 6.952], [3.135, 2.264, 6.444], [9.962, 4.317, 7.232], [7.206, 7.379, 12.219], [4.354, 2.448, 8.847], [2.32, 7.533, 7.93], [6.473, 6.124, 6.262], [8.878, 5.3, 6.509], [1.109, 0.936, 5.425], [4.106, 8.475, 9.637], [0.96, 6.769, 8.406], [9.624, 3.639, 8.679], [4.681, 8.892, 7.155], [5.628, 5.337, 7.413], [1.736, 2.09, 8.932], [3.78, 10.468, 5.346], [3.247, 5.289, 15.25], [0.639, 2.226, 14.174], [1.46, 10.324, 10.096], [6.034, 5.036, 22.836], [7.289, 1.534, 24.418], [8.925, 3.271, 19.426], [6.296, 1.469, 20.605], [8.757, 5.038, 23.023], [6.035, 1.535, 22.836], [5.997, -0.215, 24.792], [3.848, 3.238, 19.272], [5.995, 6.791, 24.792], [9.983, -0.177, 21.127], [9.81, -0.348, 17.375], [7.579, 8.804, 15.113], [0.742, 3.287, 24.784], [9.873, 6.786, 23.311], [4.44, 8.49, 19.334], [3.19, 0.204, 17.405], [4.954, 3.279, 21.041], [3.578, 6.584, 19.486], [8.754, 6.636, 18.669], [7.291, 8.533, 24.418], [3.97, 3.349, 17.305], [3.509, 1.537, 23.032], [6.038, 8.531, 22.834], [9.872, 3.286, 23.31], [0.743, -0.214, 24.785], [10.34, 6.692, 17.264], [8.759, 8.535, 23.024], [10.207, 1.528, 19.276], [7.425, 7.253, 17.314], [4.621, 6.789, 23.322], [1.619, 7.363, 15.131], [8.439, 6.784, 24.841], [3.184, 3.286, 24.844], [5.013, 5.128, 19.024], [5.996, 3.289, 24.793], [2.577, 4.67, 19.962], [8.436, 3.286, 24.836], [2.034, 8.535, 24.417], [10.392, 3.294, 21.143], [0.742, 6.786, 24.785], [7.482, 3.275, 20.95], [8.748, 3.909, 14.857], [6.384, 5.041, 20.603], [4.842, 6.663, 21.2], [0.928, 1.368, 20.809], [0.785, 5.03, 22.828], [7.686, 1.577, 19.097], [2.035, 5.034, 24.416], [7.291, 5.036, 24.417], [10.104, 6.8, 21.259], [4.851, -0.155, 21.18], [7.24, -0.509, 20.331], [9.872, -0.213, 23.312], [3.507, 8.539, 23.032], [3.183, -0.213, 24.847], [3.508, 5.038, 23.03], [0.782, 1.534, 22.83], [8.438, -0.215, 24.839], [4.623, -0.213, 23.323], [9.49, 8.424, 19.381], [8.947, -0.064, 19.186], [0.656, 8.591, 20.619], [5.981, 8.492, 20.734], [4.624, 3.289, 23.32], [2.091, -0.341, 21.063], [3.424, -0.135, 19.459], [7.247, 6.97, 20.303], [0.784, 8.532, 22.83], [8.755, 1.535, 23.023], [2.036, 1.536, 24.416], [3.181, 6.786, 24.845], [0.808, 5.228, 20.749], [9.167, 3.141, 17.394], [1.428, -0.267, 15.199], [1.506, 9.502, 18.818], [2.849, 6.368, 17.636], [4.992, 5.201, 16.611], [1.118, 0.032, 17.076], [3.66, 7.152, 14.176], [6.111, 3.741, 15.419], [7.638, 4.862, 18.988], [4.483, 1.539, 16.174], [2.493, 1.829, 19.71], [1.956, 7.055, 20.487], [1.355, 6.122, 16.399], [7.61, 0.151, 14.318], [8.246, 9.727, 12.697], [10.117, 5.032, 19.216], [0.96, 1.817, 16.845], [9.888, 2.805, 15.78], [1.238, 6.396, 9.971], [4.626, 7.75, 12.116], [8.884, 1.162, 15.244], [6.216, 9.458, 10.958], [6.0, 0.415, 15.13], [2.214, 3.896, 13.964]]}, "notes_on_the_results": {"known_limit": "Where our DFT code holds a lanthanide's 4f shell in the core, it uses pslibrary's PAW files with an added f projector. That projector was set by agreement with VASP, so a repeat in VASP isn't wholly independent. "}, "run_times": ["melt and quench of 2 cells with the learned potential PET-MAD, 64 runs (168 atoms): 2,110 to 5,756 s each on 4 vCPUs (AMD EPYC, Intel Xeon).", "r²SCAN relaxation in our DFT code, 128 runs (168 atoms): 141 to 1,227 s each on 16 vCPUs (AMD EPYC, Intel Xeon).", "HSE06 single point in our DFT code, 4 runs (168 atoms): 643 to 1,823 s each on 16 vCPUs (AMD EPYC, Intel Xeon)."]}